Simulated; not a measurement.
{"formula": "NiTiTaO6", "space_group": "P4_2nm", "property": "band gap and magnetic moments under pressure", "method": {"name": "r²SCAN+U (U = 2.4 eV on Ni and 1.4 eV on Ti), from cells of slightly less and more volume with the shape and atoms relaxed, at 0 K", "program": "dft", "known_error": "In our tests of r²SCAN on nine mostly stiff crystals without moments, the gap's dE/d ln V was on average 1.0 eV from the measured one and its dE/dP 7 meV per GPa, though a soft crystal's error per GPa can be many times that, and those tests say nothing of a magnet's slopes."}, "notes": ["The slopes leave out spin–orbit coupling, which can change them.", "The remaining notes are on the crystal's structure and ground state.", "In our tests on oxides, the gap in r²SCAN with a U missed measured ones by 0.5 eV on average, and was about as often too wide as too narrow.", "r²SCAN+U can choose the wrong magnetic order, or give one to a crystal that really has none."], "caution": "Some of these results are doubtful; see the notes after them.", "structure": {"cell": {"a": 4.649, "c": 8.836}, "sites": [["Ni", "2a", 0, 0, 0], ["Ti", "2a", 0, 0, 0.3337], ["Ta", "2a", 0, 0, 0.665], ["O", "4c", 0.1916, 0.1916, 0.4976], ["O", "4c", 0.1923, 0.1923, 0.1641], ["O", "4c", 0.195, 0.195, 0.8359]], "relaxed_in": "r²SCAN+U (U = 2.4 eV on Ni and 1.4 eV on Ti)", "starting_structure": "a calculated one from the Alexandria database"}, "values": {"gap_slope_with_pressure_meV_per_GPa": 25.9, "gap_slope_with_log_volume_eV": -5.26, "least_direct_gap_slope_with_log_volume_eV": -5.2, "log_moment_slope_with_log_volume": 2.14, "hydrostatic_bulk_modulus_GPa": 203}, "ground_state": {"method": "r²SCAN+U", "program": "dft", "energy_above_hull_meV_per_atom": 75, "band_gap_eV": 0.67, "band_gap_with_spin_orbit_eV": 0.67, "magnetic_order": "antiferromagnetic"}, "notes_on_the_results": {"notes": ["With 2% less and more volume (steps of 0.02 in ln V), and the shape and atoms relaxed, in the same magnetic order, the pressure changes by +4.28 and −3.83 GPa, which is a bulk modulus of 203 GPa. Each 1% of volume changes a by 0.40% and c by 0.19%.", "The r²SCAN+U gap changes by +107 meV when squeezed and by −104 meV when stretched, so dE/d ln V is −5.26 eV and dE/dP is 25.9 meV per GPa.", "The least direct gap changes by +106 meV when squeezed and by −103 meV when stretched, so its dE/d ln V is −5.20 eV and its dE/dP is 25.6 meV per GPa.", "The integral of the spin density's size, which is 0.16 μB per atom, changes by −4.08% when squeezed and by +4.48% when stretched, so d ln m/d ln V is 2.14.", "Its elastic constants didn't settle whether the structure is mechanically stable, and these results are for it with its symmetry kept."]}, "run_times": {"this_property": ["r²SCAN+U relaxation in a fixed cell, 7 runs (36 atoms, 108 k-points, spin-polarised): from 83 s (2 steps) to 3.6 min (9 steps) on 16 vCPUs (AMD EPYC), summing to 16 min.", "r²SCAN+U single point with band energies, 3 runs (36 atoms, 108 k-points, spin-polarised): from 60 s (bands at 53 k-points) to 2.1 min (bands at 69 k-points) on 16 vCPUs (AMD EPYC), summing to 4.3 min.", "Together these used 5.4 vCPU-hours."]}}